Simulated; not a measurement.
{"material": "amorphous Nb₀.₉Ga₀.₁O₂.₄ on 4H-SiC", "family": "amorphous insulators on GaN and silicon carbide", "design": {"channel": "4H-SiC", "host": "Nb", "guest": "Ga", "share": 0.1, "nitrogen": 0}, "what": "one periodic stack of amorphous Nb₀.₉Ga₀.₁O₂.₄ and 4H-SiC(0001), with two interfaces", "formula": "Ga3Nb25C120H24O79Si120", "method": "Quenched from the melt with the learned potential PET-MAD, and partly relaxed in r²SCAN with the channel's inner planes held. The barriers use this stack's line-up, HSE06 edges for the channel, and dielectric-dependent PBE0 edges for the vibrating glass. The channel is two mirrored halves, whose backs are capped with hydrogen and face each other across a gap.", "check_against_measurements": {"summary": "Barriers for holes were compared with 18 photoemission values from three groups, mostly of simple oxides on GaN. A change of insulator within one group's values was 0.63 eV off, against 1.03 eV for predicting no change, but among the metal oxides alone it was hardly better than predicting no change. Barriers for electrons failed the same check (1.6 eV off, no better than no change), and oxynitrides, the interface's own dipole and the other properties are unchecked.", "properties": {"barrier for holes": {"bar": "missed, with an error in a change of 0.63 eV, where 0.5 was allowed and predicting no change gives 1.03", "least_change_taken_as_resolved": "0.65 eV"}}, "failed": {"barrier for electrons": "an error in a change of 1.63 eV, against a bar of 0.50 and 1.60 for predicting no change"}}, "caveats": ["The hybrid's gaps of these glasses can miss those of real films by about 2 eV either way. Silica's is 9.9 eV against a measured 8.9 (Afanas'ev and Stesmans, 2000), and MgO's barriers on GaN are 2.3 eV for holes and 0.1 for electrons, against a measured 1.2 and 2.8 (Supardan and colleagues, 2019)."], "caution": "Some of these results are doubtful; see the notes after them.", "quench_ps": 13.8, "barriers_ev": {"electrons": -0.454, "holes": 2.725}, "r2scan_gap_at_one_k_point_ev": 1.57, "largest_force_left_ev_angstrom": 0.741, "structure_from_learned_potential": {"lattice_angstrom": [[9.228, 5.328, 0.0], [-9.228, 5.328, 0.0], [0.0, 0.0, 48.612]], "sites_fractional": [["Si", 0.0002, 0.5017, 0.5629], ["Si", 0.1674, 0.835, 0.563], ["Si", 0.0008, 0.9997, 0.5639], ["Si", 0.1684, 0.3375, 0.5636], ["Si", 0.3309, 0.668, 0.5635], ["Si", 0.3344, 0.1729, 0.5638], ["Si", 0.5017, 0.5041, 0.5639], ["Si", 0.6661, 0.841, 0.5653], ["Si", 0.4988, 0.0023, 0.5646], ["Si", 0.6694, 0.3379, 0.5632], ["Si", 0.8324, 0.6684, 0.5634], ["Si", 0.832, 0.1694, 0.5642], ["C", 0.1658, 0.6679, 0.5501], ["C", 0.3342, 0.0047, 0.5513], ["C", 0.1658, 0.1685, 0.5512], ["C", 0.335, 0.5029, 0.5507], ["C", 0.4986, 0.8358, 0.5513], ["C", 0.5019, 0.3375, 0.5508], ["C", 0.6664, 0.6725, 0.5516], ["C", 0.8348, 0.0031, 0.5517], ["C", 0.6652, 0.1679, 0.551], ["C", 0.8349, 0.5033, 0.5501], ["C", 0.9999, 0.8343, 0.5509], ["C", 0.0, 0.3342, 0.5509], ["Si", 0.1664, 0.6667, 0.5117], ["Si", 0.3339, 0.0011, 0.5122], ["Si", 0.1662, 0.1668, 0.5121], ["Si", 0.3338, 0.5006, 0.512], ["Si", 0.4998, 0.8337, 0.5123], ["Si", 0.5003, 0.334, 0.512], ["Si", 0.6662, 0.6679, 0.5124], ["Si", 0.8335, 0.0004, 0.5124], ["Si", 0.6661, 0.1665, 0.5122], ["Si", 0.8337, 0.5006, 0.5117], ["Si", 0.9998, 0.8333, 0.512], ["Si", 0.9998, 0.3331, 0.512], ["C", 0.1667, 0.5, 0.4991], ["C", 0.3333, 0.8333, 0.4991], ["C", 0.1667, 1.0, 0.4991], ["C", 0.3333, 0.3333, 0.4991], ["C", 0.5, 0.6667, 0.4991], ["C", 0.5, 0.1667, 0.4991], ["C", 0.6667, 0.5, 0.4991], ["C", 0.8333, 0.8333, 0.4991], ["C", 0.6667, 1.0, 0.4991], ["C", 0.8333, 0.3333, 0.4991], ["C", 0.0, 0.6667, 0.4991], ["C", 0.0, 0.1667, 0.4991], ["Si", 0.1667, 0.5, 0.4601], ["Si", 0.3333, 0.8333, 0.4601], ["Si", 0.1667, 1.0, 0.4601], ["Si", 0.3333, 0.3333, 0.4601], ["Si", 0.5, 0.6667, 0.4601], ["Si", 0.5, 0.1667, 0.4601], ["Si", 0.6667, 0.5, 0.4601], ["Si", 0.8333, 0.8333, 0.4601], ["Si", 0.6667, 1.0, 0.4601], ["Si", 0.8333, 0.3333, 0.4601], ["Si", 0.0, 0.6667, 0.4601], ["Si", 0.0, 0.1667, 0.4601], ["C", 0.1667, 0.6667, 0.4472], ["C", 0.3333, 0.0, 0.4472], ["C", 0.1667, 0.1667, 0.4472], ["C", 0.3333, 0.5, 0.4472], ["C", 0.5, 0.8333, 0.4472], ["C", 0.5, 0.3333, 0.4472], ["C", 0.6667, 0.6667, 0.4472], ["C", 0.8333, 0.0, 0.4472], ["C", 0.6667, 0.1667, 0.4472], ["C", 0.8333, 0.5, 0.4472], ["C", 0.0, 0.8333, 0.4472], ["C", 0.0, 0.3333, 0.4472], ["Si", 0.1667, 0.6667, 0.4083], ["Si", 0.3333, 0.0, 0.4083], ["Si", 0.1667, 0.1667, 0.4083], ["Si", 0.3333, 0.5, 0.4083], ["Si", 0.5, 0.8333, 0.4083], ["Si", 0.5, 0.3333, 0.4083], ["Si", 0.6667, 0.6667, 0.4083], ["Si", 0.8333, 0.0, 0.4083], ["Si", 0.6667, 0.1667, 0.4083], ["Si", 0.8333, 0.5, 0.4083], ["Si", 0.0, 0.8333, 0.4083], ["Si", 0.0, 0.3333, 0.4083], ["C", 1.0, 0.5, 0.3955], ["C", 0.1667, 0.8333, 0.3955], ["C", 0.0, 0.0, 0.3955], ["C", 0.1667, 0.3333, 0.3955], ["C", 0.3333, 0.6667, 0.3955], ["C", 0.3333, 0.1667, 0.3955], ["C", 0.5, 0.5, 0.3955], ["C", 0.6667, 0.8333, 0.3955], ["C", 0.5, 1.0, 0.3955], ["C", 0.6667, 0.3333, 0.3955], ["C", 0.8333, 0.6667, 0.3955], ["C", 0.8333, 0.1667, 0.3955], ["Si", 1.0, 0.5, 0.3566], ["Si", 0.1667, 0.8333, 0.3566], ["Si", 0.0, 0.0, 0.3566], ["Si", 0.1667, 0.3333, 0.3566], ["Si", 0.3333, 0.6667, 0.3566], ["Si", 0.3333, 0.1667, 0.3566], ["Si", 0.5, 0.5, 0.3566], ["Si", 0.6667, 0.8333, 0.3566], ["Si", 0.5, 1.0, 0.3566], ["Si", 0.6667, 0.3333, 0.3566], ["Si", 0.8333, 0.6667, 0.3566], ["Si", 0.8333, 0.1667, 0.3566], ["C", 0.1667, 0.6667, 0.3436], ["C", 0.3333, 0.0, 0.3436], ["C", 0.1667, 0.1667, 0.3436], ["C", 0.3333, 0.5, 0.3436], ["C", 0.5, 0.8333, 0.3436], ["C", 0.5, 0.3333, 0.3436], ["C", 0.6667, 0.6667, 0.3436], ["C", 0.8333, 0.0, 0.3436], ["C", 0.6667, 0.1667, 0.3436], ["C", 0.8333, 0.5, 0.3436], ["C", 0.0, 0.8333, 0.3436], ["C", 0.0, 0.3333, 0.3436], ["H", 0.1667, 0.6667, 0.3216], ["H", 0.3333, 0.0, 0.3216], ["H", 0.1667, 0.1667, 0.3216], ["H", 0.3333, 0.5, 0.3216], ["H", 0.5, 0.8333, 0.3216], ["H", 0.5, 0.3333, 0.3216], ["H", 0.6667, 0.6667, 0.3216], ["H", 0.8333, 0.0, 0.3216], ["H", 0.6667, 0.1667, 0.3216], ["H", 0.8333, 0.5, 0.3216], ["H", 0.0, 0.8333, 0.3216], ["H", 0.0, 0.3333, 0.3216], ["Si", 0.0028, 0.5037, 0.0004], ["Si", 0.1627, 0.8297, 0.9984], ["Si", 0.0012, 0.0048, 0.001], ["Si", 0.1668, 0.3339, 0.001], ["Si", 0.3348, 0.6694, 0.9998], ["Si", 0.3358, 0.1701, 0.9976], ["Si", 0.501, 0.5027, 0.9998], ["Si", 0.6709, 0.8379, 0.0001], ["Si", 0.5018, 0.0039, 0.0005], ["Si", 0.6665, 0.3344, 0.0005], ["Si", 0.8343, 0.6742, 0.9995], ["Si", 0.8355, 0.1728, 0.9999], ["C", 0.1688, 0.6692, 0.0132], ["C", 0.3316, 0.0006, 0.0113], ["C", 0.1698, 0.1684, 0.0129], ["C", 0.3343, 0.5021, 0.0126], ["C", 0.5026, 0.8366, 0.0129], ["C", 0.4996, 0.3355, 0.0127], ["C", 0.6667, 0.6692, 0.0128], ["C", 0.8348, 0.0043, 0.0132], ["C", 0.6673, 0.169, 0.0136], ["C", 0.834, 0.5047, 0.0121], ["C", 0.0011, 0.837, 0.0129], ["C", 0.0018, 0.337, 0.0135], ["Si", 0.1672, 0.6674, 0.0516], ["Si", 0.3325, 0.0001, 0.0509], ["Si", 0.1677, 0.1667, 0.0517], ["Si", 0.3335, 0.5004, 0.0516], ["Si", 0.5005, 0.834, 0.0517], ["Si", 0.4995, 0.3334, 0.0515], ["Si", 0.6666, 0.6669, 0.0516], ["Si", 0.8333, 0.0007, 0.0518], ["Si", 0.6668, 0.1669, 0.0519], ["Si", 0.8334, 0.501, 0.0513], ["Si", 0.0004, 0.8338, 0.0516], ["Si", 0.0003, 0.334, 0.0519], ["C", 0.1667, 0.5, 0.0646], ["C", 0.3333, 0.8333, 0.0646], ["C", 0.1667, 1.0, 0.0646], ["C", 0.3333, 0.3333, 0.0646], ["C", 0.5, 0.6667, 0.0646], ["C", 0.5, 0.1667, 0.0646], ["C", 0.6667, 0.5, 0.0646], ["C", 0.8333, 0.8333, 0.0646], ["C", 0.6667, 1.0, 0.0646], ["C", 0.8333, 0.3333, 0.0646], ["C", 0.0, 0.6667, 0.0646], ["C", 0.0, 0.1667, 0.0646], ["Si", 0.1667, 0.5, 0.1036], ["Si", 0.3333, 0.8333, 0.1036], ["Si", 0.1667, 1.0, 0.1036], ["Si", 0.3333, 0.3333, 0.1036], ["Si", 0.5, 0.6667, 0.1036], ["Si", 0.5, 0.1667, 0.1036], ["Si", 0.6667, 0.5, 0.1036], ["Si", 0.8333, 0.8333, 0.1036], ["Si", 0.6667, 1.0, 0.1036], ["Si", 0.8333, 0.3333, 0.1036], ["Si", 0.0, 0.6667, 0.1036], ["Si", 0.0, 0.1667, 0.1036], ["C", 0.1667, 0.6667, 0.1166], ["C", 0.3333, 0.0, 0.1166], ["C", 0.1667, 0.1667, 0.1166], ["C", 0.3333, 0.5, 0.1166], ["C", 0.5, 0.8333, 0.1166], ["C", 0.5, 0.3333, 0.1166], ["C", 0.6667, 0.6667, 0.1166], ["C", 0.8333, 0.0, 0.1166], ["C", 0.6667, 0.1667, 0.1166], ["C", 0.8333, 0.5, 0.1166], ["C", 0.0, 0.8333, 0.1166], ["C", 0.0, 0.3333, 0.1166], ["Si", 0.1667, 0.6667, 0.1554], ["Si", 0.3333, 0.0, 0.1554], ["Si", 0.1667, 0.1667, 0.1554], ["Si", 0.3333, 0.5, 0.1554], ["Si", 0.5, 0.8333, 0.1554], ["Si", 0.5, 0.3333, 0.1554], ["Si", 0.6667, 0.6667, 0.1554], ["Si", 0.8333, 0.0, 0.1554], ["Si", 0.6667, 0.1667, 0.1554], ["Si", 0.8333, 0.5, 0.1554], ["Si", 0.0, 0.8333, 0.1554], ["Si", 0.0, 0.3333, 0.1554], ["C", 1.0, 0.5, 0.1682], ["C", 0.1667, 0.8333, 0.1682], ["C", 0.0, 0.0, 0.1682], ["C", 0.1667, 0.3333, 0.1682], ["C", 0.3333, 0.6667, 0.1682], ["C", 0.3333, 0.1667, 0.1682], ["C", 0.5, 0.5, 0.1682], ["C", 0.6667, 0.8333, 0.1682], ["C", 0.5, 1.0, 0.1682], ["C", 0.6667, 0.3333, 0.1682], ["C", 0.8333, 0.6667, 0.1682], ["C", 0.8333, 0.1667, 0.1682], ["Si", 1.0, 0.5, 0.2072], ["Si", 0.1667, 0.8333, 0.2072], ["Si", 0.0, 0.0, 0.2072], ["Si", 0.1667, 0.3333, 0.2072], ["Si", 0.3333, 0.6667, 0.2072], ["Si", 0.3333, 0.1667, 0.2072], ["Si", 0.5, 0.5, 0.2072], ["Si", 0.6667, 0.8333, 0.2072], ["Si", 0.5, 1.0, 0.2072], ["Si", 0.6667, 0.3333, 0.2072], ["Si", 0.8333, 0.6667, 0.2072], ["Si", 0.8333, 0.1667, 0.2072], ["C", 0.1667, 0.6667, 0.2202], ["C", 0.3333, 0.0, 0.2202], ["C", 0.1667, 0.1667, 0.2202], ["C", 0.3333, 0.5, 0.2202], ["C", 0.5, 0.8333, 0.2202], ["C", 0.5, 0.3333, 0.2202], ["C", 0.6667, 0.6667, 0.2202], ["C", 0.8333, 0.0, 0.2202], ["C", 0.6667, 0.1667, 0.2202], ["C", 0.8333, 0.5, 0.2202], ["C", 0.0, 0.8333, 0.2202], ["C", 0.0, 0.3333, 0.2202], ["H", 0.1667, 0.6667, 0.2422], ["H", 0.3333, 0.0, 0.2422], ["H", 0.1667, 0.1667, 0.2422], ["H", 0.3333, 0.5, 0.2422], ["H", 0.5, 0.8333, 0.2422], ["H", 0.5, 0.3333, 0.2422], ["H", 0.6667, 0.6667, 0.2422], ["H", 0.8333, 0.0, 0.2422], ["H", 0.6667, 0.1667, 0.2422], ["H", 0.8333, 0.5, 0.2422], ["H", 0.0, 0.8333, 0.2422], ["H", 0.0, 0.3333, 0.2422], ["O", 0.3461, 0.9911, 0.8621], ["O", 0.1352, 0.7997, 0.9653], ["O", 0.4934, 0.8259, 0.9153], ["O", 0.5543, 0.3503, 0.918], ["Nb", 0.6587, 0.9929, 0.6282], ["Ga", 0.8017, 0.3555, 0.7562], ["O", 0.837, 0.7009, 0.9662], ["Nb", 0.0924, 0.3959, 0.7963], ["Nb", 0.6211, 0.8542, 0.7795], ["O", 0.2369, 0.504, 0.8247], ["O", 0.3049, 0.8013, 0.8189], ["Nb", 0.8255, 0.3448, 0.624], ["O", 0.0296, 0.9786, 0.7584], ["O", 0.8067, 0.4876, 0.6431], ["O", 0.6315, 0.2231, 0.7719], ["O", 0.1855, 0.3556, 0.5973], ["O", 0.5638, 0.9635, 0.8751], ["O", 0.8109, 0.5323, 0.7546], ["O", 0.5063, 0.3858, 0.6435], ["O", 0.1653, 0.1866, 0.6433], ["Nb", 0.4642, 0.0168, 0.8315], ["O", 0.3462, 0.1778, 0.9638], ["O", 0.1866, 0.5928, 0.7749], ["O", 0.6696, 0.1704, 0.8346], ["O", 0.9834, 0.2481, 0.8244], ["O", 0.2893, 0.3428, 0.9165], ["O", 0.3107, 0.6618, 0.5969], ["O", 0.7926, 0.0191, 0.7941], ["O", 0.3277, 0.7208, 0.8661], ["O", 0.6447, 0.8976, 0.7417], ["O", 0.5223, 0.0651, 0.725], ["Ga", 0.5089, 0.8368, 0.9522], ["O", 0.2743, 0.9827, 0.645], ["O", 0.365, 0.2002, 0.7589], ["Ga", 0.8729, 0.2892, 0.936], ["O", 0.8199, 0.6634, 0.5967], ["O", 0.0058, 0.5067, 0.9671], ["O", 0.9262, 0.3849, 0.7848], ["O", 0.0725, 0.0104, 0.9207], ["O", 0.3088, 0.4809, 0.6419], ["Nb", 0.3416, 0.3341, 0.6244], ["O", 0.3859, 0.0269, 0.9172], ["O", 0.9985, 0.3721, 0.6414], ["O", 0.0061, 0.9884, 0.5979], ["O", 0.9326, 0.725, 0.9181], ["O", 0.9982, 0.0131, 0.9669], ["O", 0.5577, 0.6988, 0.8553], ["O", 0.938, 0.4643, 0.919], ["O", 0.3481, 0.6801, 0.9664], ["O", 0.4932, 0.9946, 0.5987], ["O", 0.1779, 0.8392, 0.5962], ["O", 0.8409, 0.1817, 0.9672], ["Nb", 0.4011, 0.6844, 0.8326], ["O", 0.1648, 0.32, 0.9677], ["O", 0.3355, 0.197, 0.5972], ["Nb", 0.1799, 0.1592, 0.7526], ["O", 0.563, 0.6288, 0.9069], ["O", 0.9242, 0.7721, 0.7232], ["Nb", 0.6875, 0.5573, 0.6267], ["O", 0.1893, 0.6778, 0.6429], ["Nb", 0.6999, 0.06, 0.7149], ["Nb", 0.5306, 0.1809, 0.9383], ["O", 0.505, 0.5002, 0.5981], ["Nb", 0.3628, 0.8765, 0.8921], ["O", 0.4815, 0.6778, 0.7957], ["Nb", 0.4807, 0.4678, 0.9276], ["Nb", 0.1272, 0.1953, 0.9365], ["O", 0.8194, 0.2546, 0.7272], ["O", 0.2459, 0.9038, 0.7536], ["Nb", 0.0089, 0.0094, 0.6366], ["O", 0.3923, 0.0717, 0.8038], ["O", 0.745, 0.7555, 0.7749], ["Nb", 0.8893, 0.7264, 0.7619], ["O", 0.7191, 0.7034, 0.6464], ["O", 0.148, 0.3002, 0.7707], ["O", 0.6545, 0.3162, 0.9674], ["O", 0.817, 0.1727, 0.5977], ["O", 0.1992, 0.7309, 0.9127], ["O", 0.8502, 0.025, 0.6417], ["O", 0.6835, 0.1805, 0.9225], ["Nb", 0.7916, 0.0895, 0.8303], ["O", 0.871, 0.0162, 0.7097], ["Nb", 0.9957, 0.9543, 0.7068], ["Nb", 0.3101, 0.8674, 0.6261], ["O", 0.5033, 0.5076, 0.9657], ["Nb", 0.4567, 0.0758, 0.7597], ["Nb", 0.8983, 0.8577, 0.937], ["O", 0.0054, 0.9095, 0.6698], ["Nb", 0.6338, 0.8359, 0.8848], ["O", 0.9908, 0.2212, 0.9205], ["O", 0.6661, 0.8682, 0.5986], ["O", 0.6739, 0.8425, 0.9661], ["O", 0.6883, 0.356, 0.5965], ["O", 0.7827, 0.8882, 0.9124], ["O", 0.4587, 0.9019, 0.7739], ["Nb", 0.1739, 0.5168, 0.6249], ["O", 0.4834, 0.8646, 0.6423], ["O", 0.679, 0.1761, 0.6392], ["O", 0.0003, 0.4893, 0.5967], ["O", 0.0301, 0.7434, 0.7885], ["Nb", 0.0392, 0.6447, 0.9356], ["O", 0.1697, 0.1404, 0.7142], ["O", 0.672, 0.0275, 0.6796], ["Nb", 0.2239, 0.7768, 0.7821], ["O", 0.7961, 0.9773, 0.8592], ["O", 0.5697, 0.9084, 0.8222], ["O", 0.5065, 0.0027, 0.9662]]}, "structure_after_r2scan": {"lattice_angstrom": [[9.228, 5.328, 0.0], [-9.228, 5.328, 0.0], [0.0, 0.0, 48.612]], "sites_fractional": [["Si", 0.9993, 0.4994, 0.5631], ["Si", 0.167, 0.8336, 0.5633], ["Si", 0.0003, 0.9984, 0.563], ["Si", 0.1677, 0.3352, 0.5634], ["Si", 0.3301, 0.6655, 0.5634], ["Si", 0.3334, 0.1701, 0.5635], ["Si", 0.5006, 0.5014, 0.5638], ["Si", 0.6659, 0.8378, 0.5645], ["Si", 0.4987, 1.0, 0.5643], ["Si", 0.6686, 0.3351, 0.5632], ["Si", 0.8314, 0.6663, 0.5636], ["Si", 0.8314, 0.1669, 0.5641], ["C", 0.165, 0.6664, 0.5504], ["C", 0.3337, 0.0025, 0.5513], ["C", 0.1656, 0.1671, 0.5509], ["C", 0.3344, 0.501, 0.5507], ["C", 0.4979, 0.8333, 0.5512], ["C", 0.5015, 0.3353, 0.5509], ["C", 0.6657, 0.6697, 0.5516], ["C", 0.8342, 0.0013, 0.5513], ["C", 0.665, 0.166, 0.551], ["C", 0.8342, 0.5015, 0.5504], ["C", 0.9994, 0.832, 0.5509], ["C", 0.9995, 0.3324, 0.5509], ["Si", 0.1661, 0.6664, 0.5118], ["Si", 0.3338, 0.0007, 0.5122], ["Si", 0.1662, 0.1667, 0.5119], ["Si", 0.3338, 0.5003, 0.512], ["Si", 0.4996, 0.8331, 0.5122], ["Si", 0.5003, 0.3336, 0.512], ["Si", 0.6661, 0.6673, 0.5123], ["Si", 0.8335, 0.0003, 0.5122], ["Si", 0.666, 0.1663, 0.5121], ["Si", 0.8337, 0.5004, 0.5119], ["Si", 0.9997, 0.8326, 0.512], ["Si", 0.9998, 0.3328, 0.512], ["C", 0.1667, 0.5, 0.4991], ["C", 0.3333, 0.8333, 0.4991], ["C", 0.1667, 1.0, 0.4991], ["C", 0.3333, 0.3333, 0.4991], ["C", 0.5, 0.6667, 0.4991], ["C", 0.5, 0.1667, 0.4991], ["C", 0.6667, 0.5, 0.4991], ["C", 0.8333, 0.8333, 0.4991], ["C", 0.6667, 1.0, 0.4991], ["C", 0.8333, 0.3333, 0.4991], ["C", 0.0, 0.6667, 0.4991], ["C", 0.0, 0.1667, 0.4991], ["Si", 0.1667, 0.5, 0.4601], ["Si", 0.3333, 0.8333, 0.4601], ["Si", 0.1667, 1.0, 0.4601], ["Si", 0.3333, 0.3333, 0.4601], ["Si", 0.5, 0.6667, 0.4601], ["Si", 0.5, 0.1667, 0.4601], ["Si", 0.6667, 0.5, 0.4601], ["Si", 0.8333, 0.8333, 0.4601], ["Si", 0.6667, 1.0, 0.4601], ["Si", 0.8333, 0.3333, 0.4601], ["Si", 0.0, 0.6667, 0.4601], ["Si", 0.0, 0.1667, 0.4601], ["C", 0.1667, 0.6667, 0.4472], ["C", 0.3333, 0.0, 0.4472], ["C", 0.1667, 0.1667, 0.4472], ["C", 0.3333, 0.5, 0.4472], ["C", 0.5, 0.8333, 0.4472], ["C", 0.5, 0.3333, 0.4472], ["C", 0.6667, 0.6667, 0.4472], ["C", 0.8333, 0.0, 0.4472], ["C", 0.6667, 0.1667, 0.4472], ["C", 0.8333, 0.5, 0.4472], ["C", 0.0, 0.8333, 0.4472], ["C", 0.0, 0.3333, 0.4472], ["Si", 0.1667, 0.6667, 0.4083], ["Si", 0.3333, 0.0, 0.4083], ["Si", 0.1667, 0.1667, 0.4083], ["Si", 0.3333, 0.5, 0.4083], ["Si", 0.5, 0.8333, 0.4083], ["Si", 0.5, 0.3333, 0.4083], ["Si", 0.6667, 0.6667, 0.4083], ["Si", 0.8333, 0.0, 0.4083], ["Si", 0.6667, 0.1667, 0.4083], ["Si", 0.8333, 0.5, 0.4083], ["Si", 0.0, 0.8333, 0.4083], ["Si", 0.0, 0.3333, 0.4083], ["C", 1.0, 0.5, 0.3955], ["C", 0.1667, 0.8333, 0.3955], ["C", 0.0, 0.0, 0.3955], ["C", 0.1667, 0.3333, 0.3955], ["C", 0.3333, 0.6667, 0.3955], ["C", 0.3333, 0.1667, 0.3955], ["C", 0.5, 0.5, 0.3955], ["C", 0.6667, 0.8333, 0.3955], ["C", 0.5, 1.0, 0.3955], ["C", 0.6667, 0.3333, 0.3955], ["C", 0.8333, 0.6667, 0.3955], ["C", 0.8333, 0.1667, 0.3955], ["Si", 1.0, 0.5, 0.3566], ["Si", 0.1667, 0.8333, 0.3566], ["Si", 0.0, 0.0, 0.3566], ["Si", 0.1667, 0.3333, 0.3566], ["Si", 0.3333, 0.6667, 0.3566], ["Si", 0.3333, 0.1667, 0.3566], ["Si", 0.5, 0.5, 0.3566], ["Si", 0.6667, 0.8333, 0.3566], ["Si", 0.5, 1.0, 0.3566], ["Si", 0.6667, 0.3333, 0.3566], ["Si", 0.8333, 0.6667, 0.3566], ["Si", 0.8333, 0.1667, 0.3566], ["C", 0.1667, 0.6667, 0.3436], ["C", 0.3333, 0.0, 0.3436], ["C", 0.1667, 0.1667, 0.3436], ["C", 0.3333, 0.5, 0.3436], ["C", 0.5, 0.8333, 0.3436], ["C", 0.5, 0.3333, 0.3436], ["C", 0.6667, 0.6667, 0.3436], ["C", 0.8333, 0.0, 0.3436], ["C", 0.6667, 0.1667, 0.3436], ["C", 0.8333, 0.5, 0.3436], ["C", 0.0, 0.8333, 0.3436], ["C", 0.0, 0.3333, 0.3436], ["H", 0.1667, 0.6667, 0.3216], ["H", 0.3333, 0.0, 0.3216], ["H", 0.1667, 0.1667, 0.3216], ["H", 0.3333, 0.5, 0.3216], ["H", 0.5, 0.8333, 0.3216], ["H", 0.5, 0.3333, 0.3216], ["H", 0.6667, 0.6667, 0.3216], ["H", 0.8333, 0.0, 0.3216], ["H", 0.6667, 0.1667, 0.3216], ["H", 0.8333, 0.5, 0.3216], ["H", 0.0, 0.8333, 0.3216], ["H", 0.0, 0.3333, 0.3216], ["Si", 0.9985, 0.4998, 0.0015], ["Si", 0.1595, 0.8282, 0.9988], ["Si", 0.9988, 0.9988, 0.0007], ["Si", 0.1601, 0.3274, 0.9996], ["Si", 0.327, 0.6652, 0.0], ["Si", 0.3303, 0.1687, 0.9991], ["Si", 0.4991, 0.4994, 0.0002], ["Si", 0.6652, 0.8319, 0.0003], ["Si", 0.5005, 0.9995, 0.9997], ["Si", 0.6617, 0.3297, 0.0005], ["Si", 0.8312, 0.6689, 0.0002], ["Si", 0.8317, 0.1703, 0.9994], ["C", 0.1647, 0.667, 0.0136], ["C", 0.3308, 0.9987, 0.0106], ["C", 0.1645, 0.1649, 0.0133], ["C", 0.3297, 0.4983, 0.0115], ["C", 0.4966, 0.8315, 0.0127], ["C", 0.4971, 0.3326, 0.013], ["C", 0.6645, 0.6658, 0.0132], ["C", 0.8321, 0.0014, 0.0121], ["C", 0.6641, 0.1649, 0.0132], ["C", 0.8294, 0.4994, 0.0123], ["C", 0.9983, 0.8328, 0.0134], ["C", 0.9981, 0.3328, 0.0133], ["Si", 0.1667, 0.6671, 0.052], ["Si", 0.3326, 0.9996, 0.0509], ["Si", 0.1663, 0.1663, 0.0518], ["Si", 0.3323, 0.4995, 0.0513], ["Si", 0.4991, 0.833, 0.0517], ["Si", 0.4993, 0.333, 0.0517], ["Si", 0.6663, 0.6663, 0.0519], ["Si", 0.8333, 0.0005, 0.0514], ["Si", 0.6661, 0.166, 0.0518], ["Si", 0.8322, 0.4998, 0.0516], ["Si", 0.9999, 0.8333, 0.0519], ["Si", 0.9997, 0.3328, 0.0519], ["C", 0.1667, 0.5, 0.0646], ["C", 0.3333, 0.8333, 0.0646], ["C", 0.1667, 1.0, 0.0646], ["C", 0.3333, 0.3333, 0.0646], ["C", 0.5, 0.6667, 0.0646], ["C", 0.5, 0.1667, 0.0646], ["C", 0.6667, 0.5, 0.0646], ["C", 0.8333, 0.8333, 0.0646], ["C", 0.6667, 1.0, 0.0646], ["C", 0.8333, 0.3333, 0.0646], ["C", 0.0, 0.6667, 0.0646], ["C", 0.0, 0.1667, 0.0646], ["Si", 0.1667, 0.5, 0.1036], ["Si", 0.3333, 0.8333, 0.1036], ["Si", 0.1667, 1.0, 0.1036], ["Si", 0.3333, 0.3333, 0.1036], ["Si", 0.5, 0.6667, 0.1036], ["Si", 0.5, 0.1667, 0.1036], ["Si", 0.6667, 0.5, 0.1036], ["Si", 0.8333, 0.8333, 0.1036], ["Si", 0.6667, 1.0, 0.1036], ["Si", 0.8333, 0.3333, 0.1036], ["Si", 0.0, 0.6667, 0.1036], ["Si", 0.0, 0.1667, 0.1036], ["C", 0.1667, 0.6667, 0.1166], ["C", 0.3333, 0.0, 0.1166], ["C", 0.1667, 0.1667, 0.1166], ["C", 0.3333, 0.5, 0.1166], ["C", 0.5, 0.8333, 0.1166], ["C", 0.5, 0.3333, 0.1166], ["C", 0.6667, 0.6667, 0.1166], ["C", 0.8333, 0.0, 0.1166], ["C", 0.6667, 0.1667, 0.1166], ["C", 0.8333, 0.5, 0.1166], ["C", 0.0, 0.8333, 0.1166], ["C", 0.0, 0.3333, 0.1166], ["Si", 0.1667, 0.6667, 0.1554], ["Si", 0.3333, 0.0, 0.1554], ["Si", 0.1667, 0.1667, 0.1554], ["Si", 0.3333, 0.5, 0.1554], ["Si", 0.5, 0.8333, 0.1554], ["Si", 0.5, 0.3333, 0.1554], ["Si", 0.6667, 0.6667, 0.1554], ["Si", 0.8333, 0.0, 0.1554], ["Si", 0.6667, 0.1667, 0.1554], ["Si", 0.8333, 0.5, 0.1554], ["Si", 0.0, 0.8333, 0.1554], ["Si", 0.0, 0.3333, 0.1554], ["C", 1.0, 0.5, 0.1682], ["C", 0.1667, 0.8333, 0.1682], ["C", 0.0, 0.0, 0.1682], ["C", 0.1667, 0.3333, 0.1682], ["C", 0.3333, 0.6667, 0.1682], ["C", 0.3333, 0.1667, 0.1682], ["C", 0.5, 0.5, 0.1682], ["C", 0.6667, 0.8333, 0.1682], ["C", 0.5, 1.0, 0.1682], ["C", 0.6667, 0.3333, 0.1682], ["C", 0.8333, 0.6667, 0.1682], ["C", 0.8333, 0.1667, 0.1682], ["Si", 1.0, 0.5, 0.2072], ["Si", 0.1667, 0.8333, 0.2072], ["Si", 0.0, 0.0, 0.2072], ["Si", 0.1667, 0.3333, 0.2072], ["Si", 0.3333, 0.6667, 0.2072], ["Si", 0.3333, 0.1667, 0.2072], ["Si", 0.5, 0.5, 0.2072], ["Si", 0.6667, 0.8333, 0.2072], ["Si", 0.5, 1.0, 0.2072], ["Si", 0.6667, 0.3333, 0.2072], ["Si", 0.8333, 0.6667, 0.2072], ["Si", 0.8333, 0.1667, 0.2072], ["C", 0.1667, 0.6667, 0.2202], ["C", 0.3333, 0.0, 0.2202], ["C", 0.1667, 0.1667, 0.2202], ["C", 0.3333, 0.5, 0.2202], ["C", 0.5, 0.8333, 0.2202], ["C", 0.5, 0.3333, 0.2202], ["C", 0.6667, 0.6667, 0.2202], ["C", 0.8333, 0.0, 0.2202], ["C", 0.6667, 0.1667, 0.2202], ["C", 0.8333, 0.5, 0.2202], ["C", 0.0, 0.8333, 0.2202], ["C", 0.0, 0.3333, 0.2202], ["H", 0.1667, 0.6667, 0.2422], ["H", 0.3333, 0.0, 0.2422], ["H", 0.1667, 0.1667, 0.2422], ["H", 0.3333, 0.5, 0.2422], ["H", 0.5, 0.8333, 0.2422], ["H", 0.5, 0.3333, 0.2422], ["H", 0.6667, 0.6667, 0.2422], ["H", 0.8333, 0.0, 0.2422], ["H", 0.6667, 0.1667, 0.2422], ["H", 0.8333, 0.5, 0.2422], ["H", 0.0, 0.8333, 0.2422], ["H", 0.0, 0.3333, 0.2422], ["O", 0.3843, 0.9537, 0.8579], ["O", 0.1338, 0.8039, 0.9652], ["O", 0.5404, 0.8058, 0.9146], ["O", 0.5826, 0.317, 0.9172], ["Nb", 0.6624, 0.9845, 0.6273], ["Ga", 0.7929, 0.2865, 0.7586], ["O", 0.8364, 0.6911, 0.9666], ["Nb", 0.0725, 0.3194, 0.8028], ["Nb", 0.6178, 0.7862, 0.7825], ["O", 0.2265, 0.4398, 0.8287], ["O", 0.297, 0.7296, 0.8199], ["Nb", 0.8232, 0.337, 0.6242], ["O", 0.0217, 0.9057, 0.7625], ["O", 0.8036, 0.4798, 0.6429], ["O", 0.6029, 0.1744, 0.768], ["O", 0.1827, 0.3494, 0.5972], ["O", 0.6326, 0.939, 0.8736], ["O", 0.8168, 0.4692, 0.7539], ["O", 0.5013, 0.3721, 0.6429], ["O", 0.1661, 0.1727, 0.6437], ["Nb", 0.4554, 0.9488, 0.8223], ["O", 0.3228, 0.1825, 0.9655], ["O", 0.1647, 0.5156, 0.779], ["O", 0.653, 0.0948, 0.8274], ["O", 0.9576, 0.1771, 0.8308], ["O", 0.3213, 0.3285, 0.9185], ["O", 0.31, 0.6566, 0.5969], ["O", 0.7893, 0.9445, 0.7998], ["O", 0.3551, 0.6915, 0.8683], ["O", 0.6273, 0.8268, 0.7454], ["O", 0.503, 0.9793, 0.7253], ["Ga", 0.5016, 0.8158, 0.9509], ["O", 0.2971, 0.9828, 0.6461], ["O", 0.3279, 0.1135, 0.7527], ["Ga", 0.9441, 0.2787, 0.936], ["O", 0.8169, 0.6604, 0.5971], ["O", 0.0071, 0.5064, 0.9683], ["O", 0.9088, 0.3056, 0.7879], ["O", 0.1303, 0.9909, 0.9231], ["O", 0.3056, 0.4727, 0.6419], ["Nb", 0.3378, 0.3258, 0.624], ["O", 0.4709, 0.0335, 0.913], ["O", 0.9968, 0.365, 0.6415], ["O", 0.0065, 0.9883, 0.5971], ["O", 0.9857, 0.6856, 0.9209], ["O", 0.0079, 0.9948, 0.9665], ["O", 0.5551, 0.6297, 0.8586], ["O", 0.0387, 0.4599, 0.92], ["O", 0.3219, 0.6784, 0.9653], ["O", 0.4948, 0.9912, 0.5985], ["O", 0.1796, 0.8396, 0.5967], ["O", 0.8235, 0.1876, 0.966], ["Nb", 0.4027, 0.6192, 0.8366], ["O", 0.1413, 0.3028, 0.9662], ["O", 0.3329, 0.1907, 0.5969], ["Nb", 0.147, 0.0878, 0.7538], ["O", 0.5956, 0.5885, 0.9089], ["O", 0.9316, 0.7156, 0.7221], ["Nb", 0.6815, 0.5472, 0.6262], ["O", 0.19, 0.6728, 0.6428], ["Nb", 0.685, 0.9902, 0.7158], ["Nb", 0.6138, 0.1761, 0.9364], ["O", 0.5018, 0.4948, 0.5981], ["Nb", 0.4257, 0.8724, 0.8893], ["O", 0.4686, 0.6116, 0.7971], ["Nb", 0.511, 0.4317, 0.9307], ["Nb", 0.1667, 0.168, 0.9389], ["O", 0.8078, 0.1728, 0.7314], ["O", 0.2476, 0.8056, 0.7528], ["Nb", 0.0098, 0.9974, 0.6353], ["O", 0.3431, 0.988, 0.799], ["O", 0.7376, 0.6826, 0.775], ["Nb", 0.8839, 0.6612, 0.7611], ["O", 0.7001, 0.6854, 0.6469], ["O", 0.1289, 0.2203, 0.7783], ["O", 0.6455, 0.3116, 0.967], ["O", 0.8169, 0.1672, 0.5978], ["O", 0.2756, 0.7579, 0.915], ["O", 0.8514, 0.012, 0.6418], ["O", 0.7661, 0.2055, 0.9165], ["Nb", 0.7715, 0.0059, 0.8358], ["O", 0.8193, 0.903, 0.7077], ["Nb", 0.971, 0.8825, 0.7028], ["Nb", 0.3156, 0.862, 0.6255], ["O", 0.5055, 0.5002, 0.9664], ["Nb", 0.4364, 0.0084, 0.7586], ["Nb", 0.9573, 0.8269, 0.9385], ["O", 0.9998, 0.8715, 0.6648], ["Nb", 0.6712, 0.7799, 0.8872], ["O", 0.0162, 0.1714, 0.9212], ["O", 0.6678, 0.8619, 0.598], ["O", 0.6576, 0.8266, 0.9671], ["O", 0.6859, 0.3478, 0.5967], ["O", 0.8262, 0.8352, 0.9134], ["O", 0.4878, 0.8829, 0.7815], ["Nb", 0.1722, 0.5111, 0.6247], ["O", 0.4876, 0.8531, 0.641], ["O", 0.6819, 0.1657, 0.6402], ["O", 0.9982, 0.4854, 0.597], ["O", 0.0137, 0.6745, 0.7898], ["Nb", 0.1154, 0.635, 0.9378], ["O", 0.1128, 0.0727, 0.7152], ["O", 0.6742, 1.0, 0.6802], ["Nb", 0.201, 0.6986, 0.7846], ["O", 0.813, 0.8824, 0.8588], ["O", 0.5627, 0.8292, 0.8256], ["O", 0.5166, 0.9957, 0.9648]]}, "definitions": "The barrier for holes is the channel's valence edge less the insulator's, and that for electrons is the insulator's conduction edge less the channel's. By our own rule, the glass's valence edge passes over one filled level for every 20 anions, which in oxides usually puts it 0.2 to 0.7 eV under the highest, and with nitrogen can put it further. Its conduction edge passes over up to as many empty levels that are spread over fewer than ten atoms.", "notes_on_the_results": {"known_limit": "Against 12 measured cases on GaN and SiC, ten of this method's conduction edges were within about 0.8 eV, as often high as low. MgO's was about 3 eV too low, and that of an oxide of Al and Ti 1.5 eV too high. So a change in the barrier for electrons between insulators was no better than predicting none. "}, "run_times": ["r²SCAN and HSE06 on the channel's crystal (8 atoms): 8 s on 16 vCPUs (Intel Xeon).", "melt, quench and vibrations of the glass with PET-MAD, 6 runs (102 atoms): 2,081 to 2,597 s each on 4 vCPUs (AMD EPYC).", "r²SCAN relaxation of the glass in the DFT code, 6 runs (102 atoms): 242 to 1,016 s each on 16 vCPUs (AMD EPYC, Intel Xeon).", "levels of the glass in the DFT code, once with HSE06 and twice with dielectric-dependent PBE0, 6 runs (102 atoms): 358 to 429 s each on 16 vCPUs (AMD EPYC).", "melt and quench of the insulator on the channel with PET-MAD, 10 runs (275 atoms): 618 to 1,947 s each on 16 vCPUs (AMD EPYC, Intel Xeon).", "r²SCAN relaxation of the stack in the DFT code, 10 runs (371 atoms): 246 to 676 s each on 16 vCPUs (AMD EPYC, Intel Xeon)."]}